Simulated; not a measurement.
{"formula": "La4As3", "space_group": "I-43d", "property": "electric field gradients and quadrupole couplings", "method": {"name": "r²SCAN+rVV10", "program": "dft", "known_error": "In our tests on 74 crystals, 83 quadrupole couplings of various elements lay typically 10% from the measured ones, and within 25% four times in five, though small ones can be far off."}, "notes": ["The gradients are for atoms at rest. Vzz is the tensor's principal value of largest size. A coupling is the size of eQVzz/h, for the isotope's tabulated quadrupole moment Q (Stone, IAEA, INDC(NDS)-0833, 2021)."], "caution": "Some of these results are doubtful; see the notes after them.", "values": {"sites": {"La": {"Vzz_1e21_V_per_m2": -6.56, "asymmetry": 0.0, "isotope": "139La", "quadrupole_coupling_size_MHz": 32.7, "highest_NQR_line_MHz": 7.0}, "As": {"Vzz_1e21_V_per_m2": 4.85, "asymmetry": 0.0, "Vzz_axis": "along ⟨100⟩", "isotope": "75As", "quadrupole_coupling_size_MHz": 36.5, "highest_NQR_line_MHz": 18.3}}}, "structure": {"cell": {"a": 9.18}, "sites": [["La", "16c", 0.0678, 0.0678, 0.0678], ["As", "12a", 0.375, 0, 0.25]], "relaxed_in": "r²SCAN+rVV10", "starting_structure": "a calculated one from the Materials Project"}, "ground_state": {"method": "r²SCAN+rVV10", "program": "dft", "energy_above_hull_meV_per_atom": 21, "magnetic_order": "none"}, "notes_on_the_results": {"notes": ["Among the atoms of As, Vzz lies along 3 different directions.", "By Löwdin's projections, As's p orbital along the axis of Vzz holds 1.28 electrons, and the two across it 1.28 each on average. These counts move charge from anions to cations, so they compare only between sites with like neighbours, and to about 0.03 electron. In our tests an imbalance of under 0.2 electron followed the gradient poorly.", "At La, a coarser mesh of k-points may change the gradient by up to a quarter, or by 0.04 × 10²¹ V/m² where it is small."]}, "run_times": {"this_property": ["r²SCAN+rVV10 single point with electric field gradients, 2 runs (14 atoms): 12 s (7×7×7 k-mesh) and 16 s (8×8×8 k-mesh) on 16 vCPUs (AMD EPYC).", "r²SCAN+rVV10 single point (14 atoms, 7×7×7 k-mesh): 19 s on 16 vCPUs (AMD EPYC).", "Together these used 13 vCPU-minutes."]}}